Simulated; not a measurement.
{"formula": "GdPd3", "space_group": "Pm-3m", "property": "relaxed structure and ground state", "method": {"name": "r²SCAN", "program": "VASP 6.6.1", "in_general": "The crystal is relaxed with density functional theory in VASP, a plane-wave PAW code, using r²SCAN, a meta-GGA functional, with spin. DFT starts from a learned potential's guess (PET-MAD or PET-OMat) where that lies near the starting structure, and from the starting structure too where the guess goes far. A few collinear magnetic orders are tried wherever a moment survives, and the relaxation keeps the starting symmetry unless such an order lowers it. All this is at 0 K, for perfectly ordered crystals, without zero-point energy, spin–orbit coupling, a Hubbard U or long-range dispersion forces. VASP gives the energies, forces and stresses, and our own optimiser moves the atoms and the cell, with the stress corrected for the finite cutoff."}, "caution": "Some of these results are doubtful; see the notes after them.", "values": {"volume_Å3_per_atom": 17.43, "density_g_per_cm3": 11.35, "formation_energy_eV_per_atom": -0.854, "cohesive_energy_eV_per_atom": 4.93, "band_gap_eV": 0.0, "magnetic_order": "ferromagnetic", "net_spin_moment_μB_per_formula_unit": 7.11, "largest_atomic_spin_moment_μB": 7.02}, "structure": {"cell": {"a": 4.116}, "sites": [["Gd", "1a", 0, 0, 0], ["Pd", "3c", 0, 0.5, 0.5]], "relaxed_in": "r²SCAN", "starting_structure": "a measured one from the Crystallography Open Database", "before_relaxation": {"space_group": "Pm-3m", "cell": {"a": 4.08}, "sites": [["Gd", "1a", 0, 0, 0], ["Pd", "3c", 0, 0.5, 0.5]]}}, "measured": ["Measured at an unlisted temperature: a = 4.080 Å (Pramana, Journal of Physics 22, 329, 1984; COD 1522422). The relaxed volume is 2.7% larger."], "notes_on_the_results": {"notes": ["Relaxed GdPd₃: space group Pm-3m, 4 atoms in the primitive cell, 17.43 Å³ per atom, 11.35 g/cm³", "Neighbours: Gd has 12 Pd at 2.91 Å [cuboctahedron]. Pd has 4 Gd at 2.91 Å and 8 Pd at 2.91 Å [cuboctahedron].", "Formation energy: −0.854 eV per atom, from ferromagnetic hcp Gd (space group P6_3/mmc) and fcc Pd (space group Fm-3m, ferromagnetic in r²SCAN, unlike the real metal; the moments lower it by about 10 meV per atom).", "Cohesive energy: 4.93 eV per atom, from free atoms. The elements' own are Gd 4.02, Pd 4.09. These all leave out spin–orbit coupling, which usually lowers a free atom's energy more than a bound one's, and so would probably lower the crystal's cohesive energy.", "Magnetism: undecided, since the lowest states are too close to rank with confidence. One has opposed spins and no net moment, and the results here are for another, which is ferromagnetic, with a net moment of 7.11 μB per formula unit (μ₀M = 1.189 T). The moments within atomic spheres, whose radii are about 0.4 of each atom's shortest bond and so grow with it, are Gd 7.02 μB.", "This is the lowest state found from four collinear starts. On the structure relaxed from parallel spins, rougher runs with fewer k-points give the states these energies in meV per Gd, by the share of Gd–Gd pairs that are opposed: parallel, 0; 2/3 at 4.11 Å, +0.8; all at 4.11 Å, +1.6; 1/3 at 4.11 Å, +5.7. With the full k-points, and relaxed only where that promised a gain, the best other state lies 0.2 meV per Gd higher.", "Band gap (r²SCAN): none, so it is a metal. The density of states at the Fermi level, averaged over about 0.1 eV, is 0.27 per eV per atom. Its spin polarisation is 3%, in favour of the minority spin."]}, "run_times": {"this_calculation": ["VASP, r²SCAN single point, 6 runs (spin-polarised, light settings): from 51 s (4 atoms, 5×5×5 k-mesh) to 6.9 min (8 atoms, 250 k-points) on 4 vCPUs (AMD EPYC), summing to 22 min.", "VASP, r²SCAN single point (8 atoms, 1,024 k-points, spin-polarised): 12 min on 16 vCPUs (AMD EPYC).", "The learned potential PET-OMat, finite-difference Hessian to precondition DFT's relaxation, 3 runs (4 atoms): 9 to 12 s each on 4 vCPUs (AMD EPYC), summing to 31 s.", "VASP, r²SCAN relaxation (4 atoms, 7×7×7 k-mesh, spin-polarised, 2 steps): 2.8 min on 4 vCPUs (AMD EPYC).", "VASP, r²SCAN relaxation, 2 runs (4 atoms, spin-polarised, 2 steps): 2.2 min (1,458 k-points) and 3.9 min (2,048 k-points) on 16 vCPUs (AMD EPYC).", "VASP, r²SCAN single point with band energies (4 atoms, 2,048 k-points, bands at 78 k-points, spin-polarised): 2.6 min on 16 vCPUs (AMD EPYC).", "Together these used 7.0 vCPU-hours."]}}